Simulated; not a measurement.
{"formula": "MgIn2Se2S2", "space_group": "R-3m", "property": "Bader charges", "method": {"name": "r²SCAN+rVV10, with Bader's analysis of the density", "program": "our DFT code", "known_error": "In our tests on over 100 crystals, our DFT code's and VASP's mean charges of an element differed by 0.01 e in the median, and by about 0.3 e at most, in perchlorates, where our DFT code's match a calculation with all the electrons."}, "notes": ["A Bader charge is not an oxidation state: in a salt it's usually smaller, and in an alloy it also counts how the atoms share the space.", "Our own script averages the atoms' charges, and gives any maximum of the density on a bond between two like atoms of a non-metal or metalloid to those atoms.", "The remaining notes are on the crystal's structure and ground state.", "The gap in r²SCAN+rVV10 is typically 20 to 30% too narrow, by our tests."], "structure": {"cell": {"a": 3.986, "c": 38.939}, "sites": [["Mg", "3a", 0, 0, 0], ["In", "6c", 0, 0, 0.2397], ["Se", "6c", 0, 0, 0.1259], ["S", "6c", 0, 0, 0.3009]], "relaxed_in": "r²SCAN+rVV10", "starting_structure": "a calculated one, made by putting other elements into a structure from the Materials Project or the Crystallography Open Database and relaxing it with the learned potential PET-OMat"}, "values": {"mean_charges_e": {"Mg": 1.71, "In": 1.18, "Se": -0.77, "S": -1.26}, "mean_basin_volumes_Å3": {"Mg": 6.0, "In": 20.0, "Se": 34.4, "S": 32.0}}, "ground_state": {"method": "r²SCAN+rVV10", "program": "our DFT code", "energy_above_hull_meV_per_atom": 9, "magnetic_order": "none"}, "run_times": {"this_property": ["Our DFT code, r²SCAN+rVV10 single point with Bader charges (7 atoms, 256 k-points): 12 s on 4 vCPUs (AMD EPYC)."]}}